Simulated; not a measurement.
{"formula": "KAg2Br3", "space_group": "Pmmn", "property": "effective masses", "method": {"name": "r²SCAN+rVV10 without spin–orbit coupling or phonons, as the bare bands' conductivity masses, averaged over each edge's carriers at 300 K", "program": "The DFT code and BoltzTraP2 26.3.1", "known_error": "In our tests against HSE06 with spin–orbit coupling, r²SCAN's mean masses were 8% off for the electrons of 12 semiconductors and 13% off for the holes of nine, which were mostly too light."}, "notes": ["A carrier's mass is the harmonic mean over directions.", "The distance to the next band is the least at one k-point, among the states within 0.1 eV of the edge.", "Spin–orbit coupling splits a degenerate valence top, and can make the holes' density-of-states mass lighter.", "Coordinates of k are in the reciprocal axes of the conventional cell.", "The remaining notes are on the crystal's structure and ground state.", "r²SCAN+rVV10 puts Cu's and Ag's filled d levels too high, so such a compound's gap is typically 1 to 2 eV too narrow, and can close."], "structure": {"origin_choice": 2, "cell": {"a": 6.058, "b": 12.872, "c": 4.313}, "sites": [["K", "2a", 0.25, 0.25, 0.241], ["Ag", "4e", 0.25, 0.5726, 0.2325], ["Br", "2b", 0.25, 0.75, 0.5475], ["Br", "4e", 0.25, 0.0606, 0.7592]], "relaxed_in": "r²SCAN+rVV10", "starting_structure": "a calculated one from the Alexandria database"}, "values": {"electron_mass_mₑ": 0.32, "electron_masses_by_direction_mₑ": {"along b": 0.3, "along c": 0.32, "along a": 0.35}, "electron_density_of_states_mass_mₑ": 0.32, "effective_density_of_conduction_states_at_300_K_per_cm3": 4.5e+18, "conduction_bottom_at": "Γ", "distance_to_the_next_conduction_band_eV": 1.02, "hole_mass_mₑ": 1.5, "hole_masses_by_direction_mₑ": {"along a": 0.54, "along c": 12, "along b": 23}, "hole_density_of_states_mass_mₑ": 6.7, "effective_density_of_valence_states_at_300_K_per_cm3": 4.4e+20, "valence_top_at": "zone-boundary point k = (0.5, 0.5, 0.5)", "distance_to_the_next_valence_band_eV": 0.0}, "ground_state": {"method": "r²SCAN+rVV10", "program": "dft", "energy_above_hull_meV_per_atom": 33, "magnetic_order": "none"}, "notes_on_the_results": {"notes": ["Two bands meet at the valence top, to within 5 meV."]}, "run_times": {"this_property": ["r²SCAN+rVV10 single point with band energies, 6 runs (12 atoms, 30 k-points): from 6 s (bands at 42 k-points) to 26 s (bands at 320 k-points) on 16 vCPUs, summing to 98 s.", "r²SCAN+rVV10 single point with band energies (12 atoms, 30 k-points, bands at 1 k-point): 8 s on 4 vCPUs (Intel Xeon).", "BoltzTraP2, band interpolation and Boltzmann transport (12 atoms, 5 bands, 682 irreducible k-points): 17 s on 4 vCPUs (Intel Xeon).", "Together these used 28 vCPU-minutes."]}}